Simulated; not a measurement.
{"formula": "Tl2USnTe4", "space_group": "P2/m", "property": "Mössbauer parameters", "of": {"nucleus": "119Sn"}, "method": {"name": "r²SCAN+rVV10", "program": "dft", "known_error": "In our tests its isomer shifts missed 27 measured ones by 0.12 mm/s on average, and its splittings were typically a quarter off, and too large for tin(II)."}, "notes": ["The parameters are for atoms at rest. Velocities are for the γ ray of 23.87 keV. The splitting has the sign of eQVzz, for the excited level's tabulated quadrupole moment Q of −132 mb (Stone, IAEA, INDC(NDS)-0833, 2021).", "The hyperfine field rests on the calculated magnetic order, leaves out its orbital and dipolar parts, and isn't given as a value. At Sb in Pd₂MnSb it was 15% too large (Phys. Rev. C 13, OSTI 7362589).", "The isomer shift is against CaSnO₃ or SnO₂, from the density at the nucleus by a straight line that is fitted to the measured shifts of 27 sites. How well it ranks similar crystals hasn't been tested.", "Spin–orbit coupling is left out, which can move the gradients at and beside Tl, U, Sn and Te. In our tests it moved some heavy elements' by next to nothing, and Bi's in Bi₂Se₃ by over half.", "The gradients are those of the magnetic state, whose order, uneven filling of the orbitals or slight distortion can give a site a gradient or an asymmetry that the structure's symmetry forbids.", "The remaining notes are on the crystal's structure and ground state.", "A partly filled 5f shell has several states in r²SCAN, and a calculation can end in one that is up to 0.1 eV per atom above the lowest, with another gap and another ranking of the magnetic orders.", "The ground state's moments on uranium are the spins alone, without the orbital moments that spin–orbit coupling brings. The real moments on uranium, and their order, may be quite different, or they may vanish.", "The ground state leaves out spin–orbit coupling, which may narrow or close its gap.", "r²SCAN+rVV10 can choose the wrong magnetic order, or give one to a crystal that really has none."], "caution": "The crystal's structure or ground state is in some doubt; see the notes after the results.", "values": {"sites": {"Sn": {"isomer_shift_mm_per_s": 3.61, "quadrupole_splitting_mm_per_s": -0.24, "Vzz_1e21_V_per_m2": 2.79, "asymmetry": 0.51, "Vzz_axis": "along a", "contact_hyperfine_field_T": null}}}, "structure": {"cell": {"a": 7.868, "b": 4.511, "c": 8.253, "beta": 107.68}, "sites": [["Tl", "1a", 0, 0, 0], ["Tl", "1e", 0.5, 0.5, 0], ["U", "1f", 0, 0.5, 0.5], ["Sn", "1g", 0.5, 0, 0.5], ["Te", "2m", 0.2322, 0, 0.7168], ["Te", "2n", 0.2491, 0.5, 0.283]], "relaxed_in": "r²SCAN+rVV10", "starting_structure": "a calculated one from the Alexandria database"}, "ground_state": {"method": "r²SCAN+rVV10", "program": "dft", "energy_above_hull_meV_per_atom": 2, "magnetic_order": "antiferromagnetic"}, "notes_on_the_results": {"notes": ["At Sn the calculation gives a contact hyperfine field of zero.", "By Löwdin's projections, Sn's valence shell holds 1.90 s and 1.88 p electrons, of which the p orbital along the axis of Vzz holds 0.60 electrons, and the two across it 0.64 each on average. These counts move charge from anions to cations, so they compare only between sites with like neighbours, and to about 0.03 electron. In our tests an imbalance of under 0.2 electron followed the gradient poorly. In a few test crystals an s electron was worth about +3.6 mm/s of shift, and a p electron −0.4.", "The remaining notes are on the crystal's structure and ground state.", "In r²SCAN+rVV10, a gap as narrow as this crystal's is often half the real one, or less."]}, "run_times": {"this_property": ["r²SCAN+rVV10 single point with electric field gradients (16 atoms, 180 k-points, spin-polarised): 11 min on 16 vCPUs (Intel Xeon).", "r²SCAN+rVV10 single point (16 atoms, 180 k-points, spin-polarised): 15 min on 16 vCPUs (Intel Xeon).", "Together these used 6.8 vCPU-hours."]}}